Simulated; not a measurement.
{"formula": "Y4MnSe7", "space_group": "Cm", "property": "infrared spectrum", "method": {"name": "r²SCAN+rVV10, from the harmonic vibrations at Γ and the Born charges, with those charges from Berry phases, and with the electronic permittivity in HSE06", "program": "dft", "known_error": "In our tests of r²SCAN on 200 measured infrared and Raman lines of 41 crystals, half of the frequencies were within 1.6% and nine in ten within 7%, soft ones worst, but no intensity was compared with a measurement; none of those tests was on a magnet."}, "notes": ["In our tests HSE06's electronic permittivity was 5% below the measured one in MnO, and 7 to 25% below PBEsol+U's in four oxides.", "By symmetry, the optical modes are 22A′ + 11A″, seen in both Raman and infrared spectra.", "Only a few kinds of bond are examined in naming a mode's motion, so it may also stretch others.", "The magnetic order has less symmetry than the atoms, and the modes are averaged over its domains, so any splitting that it causes is left out.", "The lines are at their harmonic, transverse frequencies. Stability away from Γ wasn't calculated. Intensities are areas, averaged over directions and for a mole of the formula as it's written. A relative one has the largest as 100. Brackets give the direction of the field that is absorbed. Only the main shares of the kinetic energy are given.", "The remaining notes are on the crystal's structure and ground state.", "Without a U, the gap in r²SCAN+rVV10 of a compound with moments on an open d shell can be several times too narrow.", "r²SCAN+rVV10 can choose the wrong magnetic order, or give one to a crystal that really has none."], "caution": "Some of these results are doubtful; see the notes after them.", "structure": {"cell": {"a": 13.043, "b": 3.947, "c": 11.974, "beta": 105.32}, "sites": [["Y", "2a", 0, 0, 0], ["Y", "2a", 0.121, 0, 0.4387], ["Y", "2a", 0.307, 0, 0.2], ["Y", "2a", 0.6928, 0, 0.794], ["Mn", "2a", 0.8901, 0, 0.5827], ["Se", "2a", 0.0354, 0, 0.7819], ["Se", "2a", 0.2757, 0, 0.6528], ["Se", "2a", 0.3383, 0, 0.9529], ["Se", "2a", 0.5096, 0, 0.5215], ["Se", "2a", 0.6612, 0, 0.0563], ["Se", "2a", 0.7516, 0, 0.3659], ["Se", "2a", 0.967, 0, 0.2224]], "relaxed_in": "r²SCAN+rVV10", "starting_structure": "a guess, made by putting other elements into another crystal's structure, and relaxing or resizing it with learned potentials"}, "values": {"infrared_active_lines": 33, "strongest_line_cm-1": 166, "its_intensity_km_per_mol": 689, "total_intensity_km_per_mol": 4340, "highest_polar_longitudinal_frequency_cm-1": 253, "lines": [{"frequency_cm-1": 23, "symmetry": "A′ (⊥ b)", "relative_intensity": 14, "raman_active": true, "kinetic_energy": "Se 69%, Y 30%"}, {"frequency_cm-1": 49, "symmetry": "A″ (∥ b)", "relative_intensity": 0, "raman_active": true, "kinetic_energy": "Se 49%, Y 40%"}, {"frequency_cm-1": 67, "symmetry": "A″ (∥ b)", "relative_intensity": 0, "raman_active": true, "kinetic_energy": "Se 51%, Y 48%"}, {"frequency_cm-1": 72, "symmetry": "A′ (⊥ b)", "relative_intensity": 1, "raman_active": true, "kinetic_energy": "Se 53%, Y 39%"}, {"frequency_cm-1": 76, "symmetry": "A′ (⊥ b)", "relative_intensity": 6, "raman_active": true, "kinetic_energy": "Se 69%, Y 26%"}, {"frequency_cm-1": 84, "symmetry": "A″ (∥ b)", "relative_intensity": 2, "raman_active": true, "kinetic_energy": "Y 56%, Se 43%"}, {"frequency_cm-1": 90, "symmetry": "A′ (⊥ b)", "relative_intensity": 7, "raman_active": true, "kinetic_energy": "Se 62%, Y 30%"}, {"frequency_cm-1": 90, "symmetry": "A″ (∥ b)", "relative_intensity": 0, "raman_active": true, "kinetic_energy": "Mn 51%, Se 27%, Y 22%"}, {"frequency_cm-1": 102, "symmetry": "A′ (⊥ b)", "relative_intensity": 0, "raman_active": true, "kinetic_energy": "Se 61%, Y 30%"}, {"frequency_cm-1": 107, "symmetry": "A′ (⊥ b)", "relative_intensity": 6, "raman_active": true, "kinetic_energy": "Se 48%, Y 39%"}, {"frequency_cm-1": 116, "symmetry": "A′ (⊥ b)", "relative_intensity": 5, "raman_active": true, "kinetic_energy": "Se 62%, Y 30%"}, {"frequency_cm-1": 117, "symmetry": "A″ (∥ b)", "relative_intensity": 17, "raman_active": true, "kinetic_energy": "Se 75%, Mn 23%", "motion": "stretches Mn–Se"}, {"frequency_cm-1": 126, "symmetry": "A′ (⊥ b)", "relative_intensity": 8, "raman_active": true, "kinetic_energy": "Se 51%, Y 43%"}, {"frequency_cm-1": 132, "symmetry": "A′ (⊥ b)", "relative_intensity": 69, "raman_active": true, "kinetic_energy": "Se 58%, Y 35%", "motion": "stretches Y–Se"}, {"frequency_cm-1": 135, "symmetry": "A′ (⊥ b)", "relative_intensity": 10, "raman_active": true, "kinetic_energy": "Se 54%, Mn 24%, Y 21%"}, {"frequency_cm-1": 135, "symmetry": "A″ (∥ b)", "relative_intensity": 0, "raman_active": true, "kinetic_energy": "Se 79%, Y 18%"}, {"frequency_cm-1": 142, "symmetry": "A′ (⊥ b)", "relative_intensity": 25, "raman_active": true, "kinetic_energy": "Se 42%, Mn 40%, Y 18%", "motion": "stretches Mn–Se and Y–Se"}, {"frequency_cm-1": 148, "symmetry": "A″ (∥ b)", "relative_intensity": 0, "raman_active": true, "kinetic_energy": "Se 76%, Y 24%", "motion": "stretches Y–Se"}, {"frequency_cm-1": 152, "symmetry": "A″ (∥ b)", "relative_intensity": 43, "raman_active": true, "kinetic_energy": "Se 51%, Y 49%", "motion": "stretches Y–Se"}, {"frequency_cm-1": 153, "symmetry": "A′ (⊥ b)", "relative_intensity": 27, "raman_active": true, "kinetic_energy": "Se 60%, Y 25%"}, {"frequency_cm-1": 161, "symmetry": "A″ (∥ b)", "relative_intensity": 39, "raman_active": true, "kinetic_energy": "Se 66%, Y 34%", "motion": "stretches Y–Se"}, {"frequency_cm-1": 165, "symmetry": "A′ (⊥ b)", "relative_intensity": 1, "raman_active": true, "kinetic_energy": "Se 76%, Y 17%"}, {"frequency_cm-1": 166, "symmetry": "A″ (∥ b)", "relative_intensity": 100, "raman_active": true, "kinetic_energy": "Se 57%, Y 43%", "motion": "stretches Y–Se"}, {"frequency_cm-1": 169, "symmetry": "A″ (∥ b)", "relative_intensity": 39, "raman_active": true, "kinetic_energy": "Se 69%, Y 27%", "motion": "stretches Y–Se"}, {"frequency_cm-1": 178, "symmetry": "A′ (⊥ b)", "relative_intensity": 5, "raman_active": true, "kinetic_energy": "Se 63%, Y 26%", "motion": "stretches Y–Se"}, {"frequency_cm-1": 181, "symmetry": "A′ (⊥ b)", "relative_intensity": 40, "raman_active": true, "kinetic_energy": "Se 62%, Y 37%", "motion": "stretches Y–Se"}, {"frequency_cm-1": 183, "symmetry": "A′ (⊥ b)", "relative_intensity": 68, "raman_active": true, "kinetic_energy": "Se 60%, Y 35%", "motion": "stretches Y–Se"}, {"frequency_cm-1": 188, "symmetry": "A′ (⊥ b)", "relative_intensity": 10, "raman_active": true, "kinetic_energy": "Se 73%, Y 24%", "motion": "stretches Y–Se"}, {"frequency_cm-1": 199, "symmetry": "A′ (⊥ b)", "relative_intensity": 37, "raman_active": true, "kinetic_energy": "Se 50%, Y 48%", "motion": "stretches Y–Se"}, {"frequency_cm-1": 205, "symmetry": "A′ (⊥ b)", "relative_intensity": 15, "raman_active": true, "kinetic_energy": "Y 50%, Se 44%", "motion": "stretches Y–Se"}, {"frequency_cm-1": 214, "symmetry": "A′ (⊥ b)", "relative_intensity": 11, "raman_active": true, "kinetic_energy": "Se 66%, Y 25%", "motion": "stretches Y–Se"}, {"frequency_cm-1": 216, "symmetry": "A′ (⊥ b)", "relative_intensity": 19, "raman_active": true, "kinetic_energy": "Se 51%, Y 47%", "motion": "stretches Y–Se"}, {"frequency_cm-1": 226, "symmetry": "A′ (⊥ b)", "relative_intensity": 5, "raman_active": true, "kinetic_energy": "Se 50%, Y 49%", "motion": "stretches Y–Se"}]}, "ground_state": {"method": "r²SCAN+rVV10", "program": "dft", "energy_above_hull_meV_per_atom": 22, "magnetic_order": "antiferromagnetic"}, "notes_on_the_results": {"notes": ["Those differ slightly, which adds to the error of any difference between the runs, and can by itself fail a check.", "The Born charges, as means over directions and each element's atoms, are 3.92 for Y, 2.78 for Mn and −2.64 for Se. A line's dipole needn't follow from the mean Born charges, since their principal values run from 3.23 to 4.63 for Y and from −3.35 to −1.72 for Se."]}, "run_times": {"this_property": ["r²SCAN+rVV10 finite-difference Γ-point phonons with their ground state (24 atoms, 48 k-points, spin-polarised): 65 min on 16 vCPUs (AMD EPYC).", "r²SCAN+rVV10 single point with Berry-phase polarisation, 73 runs (24 atoms, 120 k-points, spin-polarised): 81 s to 6.1 min each on 16 vCPUs, summing to 3.3 h.", "HSE06 single point (24 atoms, 18 k-points, spin-polarised): 91 s on 16 vCPUs (AMD EPYC).", "HSE06 DFPT permittivity and Born charges with their ground state (24 atoms, 18 k-points, further k-points of its own for the field's response, spin-polarised): 5.1 h on 32 vCPUs (Intel Xeon).", "r²SCAN+rVV10 finite-difference Γ-point phonons with their ground state (24 atoms, 160 k-points, spin-polarised): 8.7 h on 16 vCPUs (AMD EPYC).", "Together these used 372 vCPU-hours."]}}